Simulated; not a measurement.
{"formula": "Bi2OS2", "space_group": "P4/nmm", "property": "point defect", "of": {"defect": "O vacancy"}, "method": {"name": "DD-RSH-CAM supercell at one k-point, with the atoms held where r²SCAN+rVV10 left them after a search in PBEsol, and corrected for its size", "program": "VASP 6.6.1, with our DFT code for the band gap and the permittivities, and pydefect 0.10.1 for the correction", "known_error": "Seven anion vacancies' levels were 0.2 eV from measured ones on average."}, "notes": ["The remaining notes are on the crystal's structure and ground state.", "The ground state's two gaps alone don't show whether spin–orbit coupling has inverted the bands.", "Without spin–orbit coupling, the gap in r²SCAN+rVV10 of a compound of Pb, Bi or Po can be far wider than the real one, as it is in PbTe and Bi₂Te₃.", "With spin–orbit coupling a gap in r²SCAN+rVV10 is usually too narrow, unless the bands are inverted, so it needn't be nearer the real one than the gap without."], "caution": "Some of these results are doubtful; see the notes after them.", "structure": {"origin_choice": 2, "cell": {"a": 3.948, "c": 13.913}, "sites": [["Bi", "2c", 0.25, 0.25, 0.0898], ["Bi", "2c", 0.25, 0.25, 0.6331], ["O", "2a", 0.75, 0.25, 0], ["S", "2c", 0.25, 0.25, 0.3924], ["S", "2c", 0.25, 0.25, 0.8129]], "relaxed_in": "r²SCAN+rVV10", "starting_structure": "a calculated one from the Materials Project"}, "values": {"host_band_gap_eV": 1.17, "stable_charges": [2, 1, 0], "further_charges_may_be_stable": true, "transition_levels": [{"charges": "+2/+1", "above_valence_band_eV": 1.17, "below_conduction_band_eV": 0.0, "kind": "shallow donor"}, {"charges": "+1/0", "above_valence_band_eV": 1.17, "below_conduction_band_eV": 0.0, "kind": "shallow donor"}]}, "ground_state": {"method": "r²SCAN+rVV10", "program": "our DFT code", "energy_above_hull_meV_per_atom": 0, "magnetic_order": "none"}, "notes_on_the_results": {"notes": ["Charges from +2 to 0 were calculated, in a supercell of 80 atoms whose images lie 11.2 Å apart. There, at one mean-value k-point, away from Γ, VASP relaxed six defect structures with PBEsol, and then, with r²SCAN+rVV10, the best at each charge that the defect held. A relaxation stops, often at its first step in the second functional, once it is predicted to gain under 4 meV more in the first or 8 meV in the second, and that gain is counted. One that runs out of steps may have up to 50 meV left. The size correction (after Kumagai and Oba) uses a static permittivity of 27 to over 200 by axis.", "VASP then ran DD-RSH-CAM on three of the defect's structures and on the perfect cell, with the atoms held. Those are the states that were stable in r²SCAN or might become so, and the hybrid hasn't tested any other charge. The valence-band top is the perfect cell's highest level, moved by r²SCAN's step from its k-point to the true top, and the gap of 1.2 eV is DD-RSH-CAM's by our DFT code. These values leave out spin–orbit coupling, which narrows the ground state's gap by 0.59 eV. DD-RSH-CAM's share of exact exchange falls from 100% at short range to 7% at long range, which is the inverse of the crystal's electronic permittivity, and is half way between at 0.4 Å.", "As the Fermi level rises through the gap, the defect's charge goes from +2 to +1, then 0. (+2/+1) is shallow: no deeper state of its electron was found, and a hydrogen-like model with a calculated band mass of 0.28 free-electron masses binds it by under 0.01 eV. (+1/0) is shallow: no deeper state of its electron was found, and a hydrogen-like model with a calculated band mass of 0.28 free-electron masses binds it by under 0.01 eV. No negative state was found to be stable in the gap.", "Counting from the valence-band top, the study from r²SCAN+rVV10's energies, in HSE06's gap of 1.3 eV, has (+2/+1) shallow, under 0.01 eV from the conduction-band bottom by a hydrogen-like model; (+1/0) shallow, under 0.01 eV from the conduction-band bottom by a hydrogen-like model.", "At a charge of +2, its 4 nearest Bi (at first 2.34 Å away) move about 0.3 Å outwards, and its 4 nearest O (at first 2.79 Å away) move about 0.05 Å inwards.", "In DD-RSH-CAM some of the charge is in a band at a charge of +1, so that state is left out.", "No run was made at a negative charge, since the search stops where PBEsol shows no level of the defect's own for more electrons, so such a state isn't ruled out.", "These further numbers aren't settled. A state at a charge of +1 isn't counted, since some of the charge is in a band. If it is counted, then by DD-RSH-CAM's own states, at +2, +1 and 0, (+2/+1) lies 0.64 eV inside the conduction band. The energy of so spread an electron depends on the cell. At its one k-point, the perfect crystal's lowest empty level lies 0.73 eV above the conduction-band bottom, and the electron gains up to 0.12 eV by exchange with itself.", "The study in r²SCAN has these doubts, which the hybrid hasn't tested. With the Fermi level at the valence-band top, S on O's site and a distant vacancy of S together cost 0.6 eV less, so there this vacancy may turn into such a pair.", "A shallow level's depth isn't the hybrid's own, since the model takes its mass and permittivity from the study in r²SCAN. In our tests on nine oxides of Zn, Cd or main-group metals, DD-RSH-CAM's gap was always wider than the measured one, by 0.7 eV on average. So this gap may be too wide, and levels may lie nearer one edge or both than is given."]}, "run_times": {"this_property": ["Our DFT code, r²SCAN DFPT permittivity and Born charges with their ground state (10 atoms, 128 k-points, 672-point k-mesh for the field's response in a reduced basis): 7.5 min on 16 vCPUs (AMD EPYC).", "Our DFT code, RPA@r²SCAN dielectric matrix at one q-point with its ground state (10 atoms, 4 k-points, 905 empty bands, 150 eV screening cutoff): 28 s on 16 vCPUs (Intel Xeon).", "Our DFT code, DD-RSH-CAM single point (10 atoms, 98 k-points): 39 s on 16 vCPUs (Intel Xeon).", "Our DFT code, DD-RSH-CAM's screened stand-in single point with band energies (10 atoms, 98 k-points, bands at 2 k-points): 58 s on 16 vCPUs (Intel Xeon).", "Our DFT code, r²SCAN single point, 2 runs (10 atoms): 5 s (50 k-points) and 6 s (196 k-points) on 4 vCPUs.", "Our DFT code, r²SCAN single point with band energies, 7 runs (10 atoms): from 5 s (50 k-points, bands at 7 k-points) to 9 s (50 k-points, bands at 10 k-points) on 4 vCPUs, summing to 52 s.", "Our DFT code, HSE06 single point with band energies (10 atoms, 98 k-points, bands at 2 k-points): 31 s on 16 vCPUs (AMD EPYC).", "Our DFT code, r²SCAN DFPT Γ-point phonons, permittivity and Born charges with their ground state (10 atoms, 128 k-points, 672-point k-mesh for the field's response in a reduced basis): 4.5 min on 16 vCPUs (AMD EPYC).", "Our DFT code, r²SCAN DFPT Γ-point phonons with their ground state (10 atoms, 400 k-points): 4.0 min on 16 vCPUs (AMD EPYC).", "pydefect, finite-size charge corrections, 8 runs: 3 to 4 s each on 4 vCPUs (AMD EPYC), summing to 28 s.", "Its runs, timed or not, include those on the perfect crystal, and the semilocal search for the defect's structures."]}}